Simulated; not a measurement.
{"formula": "Cr6AlSn", "space_group": "R-3", "property": "orbital make-up of the electronic states", "method": {"name": "r²SCAN, with Löwdin's projections of the states", "program": "our DFT code", "known_error": "In our tests on 61 crystals, our DFT code and VASP agreed within 0.05 eV on a centre and 1 point on a share nine times in ten, but another choice of orbitals often changes a share by 10 to 60% of itself, and typically moves a centre by 0.1 eV, or by 0.3 for an early metal's d and 0.7 for a metal's p."}, "notes": ["Our DFT code projects the states on free atoms' orbitals, made orthogonal by Löwdin's method, and our own script averages over energy, so counts and shares are approximate.", "A shell's centre is the mean energy of the middle 80% of its filled states, over all its element's atoms, and its marks are the means around their 10% and 90% points. Its count includes its share of the bonds, so a formally empty shell has one too.", "Energies are from the Fermi level, and states are counted down to −17 eV. A shell may have gaps between its marks, so its centre is a mean and needn't be a level. Weight in a distant band can pull a mark far out, and the centre too.", "Densities of states are of both spins, and are converged to about 5%, except beside narrow peaks and in dips. Those at the Fermi level are averaged over about 0.1 eV, so beside a steep edge they take in its tail.", "The rest of the states lies in shells that aren't named, such as most elements' outer s, or in no orbital, as between the atoms. Most metals' empty p shells aren't projected on, so their neighbours' counts and shares take in part of that weight.", "These states are calculated without spin–orbit coupling, which would split Sn 5p.", "The remaining notes are on the crystal's structure and ground state.", "r²SCAN puts the magnetic metals Cr, Fe and Co too low in energy beside many of their compounds, so one that has been made can seem unstable, most of all where that element is among its competing phases. r²SCAN puts grey tin, the reference for Sn, about 0.1 eV per atom too far below white tin, the metal (against the real difference in Mehl et al., arXiv:2010.07168). So a metal's formation energy can be about 0.1 eV too high for each Sn atom, as our fit to measured intermetallics also finds, with a wide scatter. That changes its energy above the hull only where elemental Sn is a competing phase.", "r²SCAN can give a metal moments that are too large, or that the real one lacks, and can choose the wrong order.", "r²SCAN's large moments on Cr made several metals' volumes over 5% too large in our tests."], "values": {"filled_shells": {"Cr 3d": {"electrons_per_atom": 5.0, "centre_eV": -2.36, "lower_mark_eV": -3.9, "upper_mark_eV": -1.0}, "Al 3p": {"electrons_per_atom": 2.7, "centre_eV": -3.07, "lower_mark_eV": -5.4, "upper_mark_eV": -0.8}, "Sn 5s": {"electrons_per_atom": 1.3, "centre_eV": -8.78, "lower_mark_eV": -9.8, "upper_mark_eV": -3.9}, "Sn 5p": {"electrons_per_atom": 3.3, "centre_eV": -3.77, "lower_mark_eV": -5.7, "upper_mark_eV": -1.1}}, "states_at_the_fermi_level_per_eV_per_atom": 0.53, "mean_states_per_eV_per_atom_in_ranges_from_the_fermi_level": {"−1.5 to 0 eV": 0.6, "−0.3 to 0 eV": 0.51, "0 to 0.3 eV": 0.52, "0 to 1.5 eV": 0.83}, "shares_at_the_fermi_level_percent": {"Cr 3d": 64, "Sn 5p": 10, "Al 3p": 9, "Sn 5s": 1, "the rest": 16}, "states_at_the_fermi_level_per_eV_per_atom_of_its_element": {"Cr 3d": 0.45, "Al 3p": 0.38, "Sn 5s": 0.055, "Sn 5p": 0.42}}, "structure": {"cell": {"a": 7.132, "c": 8.53}, "sites": [["Cr", "18f", 0.0077, 0.2725, 0.7503], ["Al", "3a", 0, 0, 0], ["Sn", "3b", 0, 0, 0.5]], "relaxed_in": "r²SCAN", "starting_structure": "a guess, made by putting other elements into a structure that a learned potential had relaxed, and scaling its cell"}, "ground_state": {"method": "r²SCAN", "program": "our DFT code", "energy_above_hull_meV_per_atom": 163, "magnetic_order": "antiferromagnetic"}, "notes_on_the_results": {"notes": ["Within 1.5 eV of the Fermi level the density of states, per eV and atom and averaged over about 0.1 eV, is highest (1.50) at +1.40 eV. Within 1.5 eV of the Fermi level it is lowest (0.29) at −0.40 eV.", "The remaining notes are on the crystal's structure and ground state.", "The crystal's relaxation began in space group Pm-3 with 8 atoms in the primitive cell, and didn't keep that symmetry."]}, "run_times": {"this_property": ["Our DFT code, r²SCAN single point with density of states (8 atoms, 7×7×7 k-mesh, 13×13×13 k-mesh for the density of states, spin-polarised): 2.2 min on 16 vCPUs (Intel Xeon)."]}}